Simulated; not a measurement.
{"material": "amorphous SiO₂/largely crystalline HfO₂ with an oxide layer of 50% Bi and 50% La", "family": "dipole layers between amorphous silica and largely crystalline hafnia", "design": {"dopant": "La", "codopant": "Bi", "share": 50}, "added_cations_1e14_per_cm2": {"Bi": 3.63, "La": 3.63}, "method": "Learned potentials made this structure. NEP89 quenched the two films, and PET-MAD relaxed them, and then, with every mass set to 25 u, melted the middle of the stack at 5000 K, held it at 3200 K for 4.5 ps, cooled it to 1400 K in 9 ps and then to 100 K, and relaxed it. r²SCAN at 500 eV (PAW, Γ point, dipole correction) then relaxed it for up to 12 steps, towards 0.12 eV/Å. Atoms tagged 0 stayed where the potentials put them, and those tagged 2 moved as one body. The undoped stacks' and crystalline oxides' values were calculated beforehand in the DFT code, with the same PAW files. A threshold shift is the vacuum step of a blank, which is the same stack with a layer of HfO₂, less this stack's.", "check_against_measurements": "This method missed its check: for six elements, differences between mean shifts were 0.32 V off, where 0.25 was allowed and predicting no change gives 0.44. That supports a large change's direction, and not its size. The other quantities are unchecked. No measured shift was compared for Bi.", "limits": "There is no silicon channel, gate metal or fixed charge, and the layer was put at the interface by hand. The potentials have no explicit long-range electrostatics. PET-MAD's energies favour large dipoles more than r²SCAN's do, so it probably exaggerates differences between layers. The slab's free faces can set its gap. The melt's height is fixed by an assumed volume for each oxide, which the added thickness mostly repeats.", "note": "This is one small glass. Its step scatters from glass to glass by 0.6 to 1.2 V, depending on the layer, so only the mean of many is a prediction. A state's shares are as the DFT code divides it among the atoms, and another division would give other shares.", "zero_of_the_shifts": "The blank only adds HfO₂ to HfO₂, which should shift nothing, yet its vacuum step lies 0.26 ± 0.05 V from that of the stack with no layer, for an unknown cause. So the zero of these shifts is unsure by about that much, and those from the blank were mostly more negative than the measured ones.", "threshold_shift_of_all_cells_V": {"mean": -0.727, "standard_error": 0.077, "cells": 128, "mean_from_the_stack_with_no_layer": -0.463}, "r2SCAN": {"vacuum_step_hafnia_less_silica_eV": 0.69, "slab_gap_eV": 2.005, "highest_filled_state_shares": {"O": 0.96, "Si": 0.0, "Hf": 0.04, "La": 0.0, "Bi": 0.0}, "lowest_empty_state_shares": {"O": 0.43, "Si": 0.01, "Hf": 0.03, "La": 0.01, "Bi": 0.51}, "threshold_shift_V": -2.35, "largest_force_left_eV_per_angstrom": 0.094, "dopants": {"Bi": {"effective_coordination_number": 3.6, "oxygen_bond_angstrom": 2.18, "share_of_its_oxygens_on_Si": 0.29, "share_of_its_oxygens_on_Hf": 0.79}, "La": {"effective_coordination_number": 5.85, "oxygen_bond_angstrom": 2.477, "share_of_its_oxygens_on_Si": 0.24, "share_of_its_oxygens_on_Hf": 0.71}}, "Si_O_Si_bridges": 43, "oxygens_on_one_Si": 10, "O_O_bonds": 0}, "structure_from_the_learned_potentials": {"cell_angstrom": [10.5, 10.5, 30.0], "elements": "O O O O O O Si O O O O Si O Si O O O O O O Si Si O O O Si O O Si Si O O Si O O O Si Si O O O Si O Si O Si O O O O O Si Si Si O O Si Si O Si O Si O Si O O O Si O O O Si O Hf Hf O O Hf O Hf Hf O O Hf O O Hf O O O O O Hf Hf Hf O O O O O O Hf O Hf O O O Hf O Hf O Hf Hf Hf O O Hf O O O O O O Hf O O O O O O O O Hf O O O Hf Hf O O Hf Hf O O O La O La Bi Bi La O O O Bi O O O O La O O Bi O", "tags": "01110010100100101010101110010100001011001011010001100111001001001101110112221122112222222111111122212222122211122111112121111222112112212122211111111111111111111111", "positions_angstrom": [[5.513, 0.102, 5.716], [9.255, 1.067, 10.046], [0.482, 5.818, 13.049], [6.624, 7.096, 10.266], [1.048, 9.253, 6.479], [4.401, 6.578, 8.604], [4.348, 3.656, 9.845], [0.268, 1.223, 5.674], [7.208, 2.528, 11.421], [9.171, 1.807, 7.661], [7.974, 6.078, 5.546], [5.699, 2.511, 12.217], [6.774, 4.021, 6.525], [9.333, 6.546, 8.288], [0.139, 10.185, 12.317], [2.059, 8.61, 8.793], [1.845, 7.096, 11.073], [5.366, 3.629, 8.606], [9.256, 6.467, 9.89], [2.837, 3.448, 9.166], [5.272, 7.593, 9.514], [8.251, 4.642, 6.325], [4.535, 5.046, 10.719], [8.148, 6.208, 12.2], [5.461, 4.002, 12.912], [6.03, 10.327, 8.73], [4.247, 4.987, 6.562], [6.618, 0.298, 10.16], [10.263, 1.562, 8.813], [2.565, 8.396, 10.348], [8.074, 7.434, 7.733], [4.642, 2.486, 6.307], [9.298, 1.867, 6.041], [9.106, 3.44, 5.603], [6.676, 5.539, 16.293], [2.879, 0.58, 6.215], [7.844, 1.101, 10.883], [4.708, 5.355, 12.328], [4.71, 0.629, 8.189], [7.489, 8.835, 5.62], [5.634, 1.4, 13.341], [4.408, 0.924, 6.599], [1.639, 4.599, 15.538], [1.566, 0.424, 11.976], [7.22, 0.104, 7.676], [3.412, 7.97, 17.976], [5.75, 8.758, 8.493], [9.016, 5.047, 7.714], [2.831, 7.26, 6.659], [1.508, 1.75, 10.99], [2.328, 9.768, 11.139], [1.318, 0.357, 6.595], [1.547, 7.996, 7.385], [1.561, 3.152, 10.159], [3.114, 5.426, 12.819], [1.352, 4.436, 11.137], [7.268, 7.373, 6.3], [4.265, 6.544, 6.982], [8.715, 8.605, 11.156], [5.257, 3.793, 6.994], [1.049, 0.831, 8.132], [8.129, 7.129, 10.858], [5.643, 7.14, 6.34], [7.098, 10.354, 6.064], [4.63, 2.486, 10.953], [4.17, 8.178, 10.535], [0.276, 7.023, 7.668], [9.152, 9.553, 12.411], [5.436, 6.605, 12.96], [0.248, 3.052, 9.25], [8.124, 0.929, 5.402], [1.753, 5.765, 11.996], [10.013, 5.203, 16.96], [0.499, 1.857, 24.167], [0.499, 7.112, 24.165], [5.752, 3.01, 24.588], [1.387, 7.718, 14.938], [5.828, 9.4, 17.657], [9.253, 8.261, 24.59], [9.25, 9.697, 23.061], [7.704, 3.634, 19.776], [9.383, 4.327, 20.723], [2.244, 8.259, 24.591], [7.499, 7.113, 24.17], [7.498, 0.607, 22.58], [3.998, 0.607, 22.578], [2.249, 4.446, 23.068], [5.75, 8.261, 24.598], [9.25, 5.819, 24.539], [5.755, 9.817, 21.009], [3.606, 1.842, 19.176], [9.653, 7.624, 16.285], [8.254, 7.585, 17.836], [0.779, 9.073, 16.217], [4.971, 2.098, 17.696], [5.851, 0.657, 18.944], [7.502, 3.334, 22.774], [3.999, 5.859, 22.583], [0.502, 5.85, 22.586], [1.216, 3.613, 18.583], [0.501, 3.324, 22.776], [3.998, 7.11, 24.17], [5.746, 0.569, 24.535], [2.248, 9.694, 23.06], [4.009, 9.196, 18.938], [0.499, 8.574, 22.767], [2.252, 5.817, 24.54], [5.751, 4.45, 23.064], [0.451, 0.447, 18.789], [2.739, 4.604, 19.364], [9.171, 3.267, 18.308], [5.749, 9.698, 23.066], [9.253, 4.448, 23.067], [5.755, 5.519, 18.263], [3.818, 6.472, 18.538], [7.932, 5.478, 18.541], [0.284, 6.106, 15.289], [3.755, 2.304, 15.852], [2.247, 3.006, 24.596], [9.832, 10.483, 16.047], [4.0, 3.332, 22.779], [2.271, 3.732, 21.014], [1.428, 6.006, 19.595], [4.062, 0.232, 20.324], [9.293, 9.76, 20.938], [9.248, 0.567, 24.534], [4.0, 8.581, 22.781], [0.498, 0.6, 22.582], [6.268, 7.449, 18.405], [4.132, 4.157, 17.641], [7.498, 5.86, 22.586], [9.672, 7.258, 19.131], [7.534, 10.495, 20.33], [9.25, 3.009, 24.593], [5.747, 5.819, 24.538], [8.92, 5.241, 14.615], [7.5, 1.863, 24.163], [10.211, 5.238, 19.037], [7.498, 8.581, 22.779], [2.248, 0.564, 24.532], [3.998, 1.859, 24.164], [8.256, 4.151, 16.654], [8.172, 1.82, 20.279], [2.031, 0.145, 16.069], [5.851, 4.518, 20.033], [0.433, 1.888, 16.914], [1.808, 8.22, 17.783], [7.804, 0.406, 15.077], [9.268, 4.529, 12.69], [3.672, 4.403, 15.49], [0.547, 2.072, 20.557], [4.305, 8.322, 16.658], [2.263, 0.935, 13.308], [8.732, 2.536, 15.606], [3.73, 0.377, 14.764], [6.616, 3.283, 17.801], [7.092, 8.737, 16.154], [8.674, 8.879, 13.773], [8.192, 0.387, 12.307], [7.111, 7.081, 14.483], [2.262, 10.128, 20.927], [5.655, 0.579, 16.422], [0.568, 8.99, 19.898], [7.824, 9.44, 18.58]]}, "structure_after_r2SCAN": {"cell_angstrom": [10.5, 10.5, 30.0], "elements": "O O O O O O Si O O O O Si O Si O O O O O O Si Si O O O Si O O Si Si O O Si O O O Si Si O O O Si O Si O Si O O O O O Si Si Si O O Si Si O Si O Si O Si O O O Si O O O Si O Hf Hf O O Hf O Hf Hf O O Hf O O Hf O O O O O Hf Hf Hf O O O O O O Hf O Hf O O O Hf O Hf O Hf Hf Hf O O Hf O O O O O O Hf O O O O O O O O Hf O O O Hf Hf O O Hf Hf O O O La O La Bi Bi La O O O Bi O O O O La O O Bi O", "tags": "01110010100100101010101110010100001011001011010001100111001001001101110112221122112222222111111122212222122211122111112121111222112112212122211111111111111111111111", "positions_angstrom": [[5.513, 0.102, 5.716], [9.253, 1.063, 10.024], [0.481, 5.826, 13.021], [6.631, 7.092, 10.241], [1.048, 9.253, 6.479], [4.401, 6.578, 8.604], [4.339, 3.653, 9.844], [0.268, 1.223, 5.674], [7.21, 2.554, 11.354], [9.171, 1.807, 7.661], [7.974, 6.078, 5.546], [5.72, 2.531, 12.184], [6.774, 4.021, 6.525], [9.333, 6.546, 8.288], [0.15, 10.194, 12.282], [2.059, 8.61, 8.793], [1.842, 7.105, 11.056], [5.366, 3.629, 8.606], [9.259, 6.476, 9.881], [2.837, 3.448, 9.166], [5.272, 7.595, 9.519], [8.251, 4.642, 6.325], [4.532, 5.051, 10.687], [8.141, 6.223, 12.181], [5.485, 4.025, 12.865], [6.03, 10.327, 8.73], [4.247, 4.987, 6.562], [6.617, 0.293, 10.156], [10.263, 1.562, 8.813], [2.566, 8.403, 10.35], [8.074, 7.434, 7.733], [4.642, 2.486, 6.307], [9.298, 1.867, 6.041], [9.106, 3.44, 5.603], [6.659, 5.595, 16.215], [2.879, 0.58, 6.215], [7.842, 1.119, 10.857], [4.7, 5.366, 12.295], [4.71, 0.629, 8.189], [7.489, 8.835, 5.62], [5.702, 1.423, 13.306], [4.408, 0.924, 6.599], [1.716, 4.767, 15.509], [1.573, 0.445, 11.944], [7.22, 0.104, 7.676], [3.466, 8.04, 17.834], [5.75, 8.758, 8.493], [9.016, 5.047, 7.714], [2.831, 7.26, 6.659], [1.455, 1.752, 10.938], [2.332, 9.789, 11.104], [1.318, 0.357, 6.595], [1.547, 7.996, 7.385], [1.54, 3.164, 10.133], [3.106, 5.403, 12.778], [1.333, 4.454, 11.094], [7.268, 7.373, 6.3], [4.265, 6.544, 6.982], [8.709, 8.631, 11.107], [5.257, 3.793, 6.994], [1.049, 0.831, 8.132], [8.132, 7.141, 10.85], [5.643, 7.14, 6.34], [7.098, 10.354, 6.064], [4.625, 2.483, 10.942], [4.172, 8.185, 10.532], [0.276, 7.023, 7.668], [9.162, 9.569, 12.372], [5.397, 6.64, 12.901], [0.244, 3.067, 9.198], [8.124, 0.929, 5.402], [1.745, 5.766, 11.971], [10.04, 5.283, 16.875], [0.643, 1.861, 24.058], [0.644, 7.116, 24.056], [5.896, 3.014, 24.48], [1.35, 7.86, 14.832], [5.889, 9.464, 17.608], [9.398, 8.266, 24.481], [9.395, 9.701, 22.953], [7.793, 3.664, 19.694], [9.487, 4.34, 20.605], [2.389, 8.263, 24.483], [7.643, 7.117, 24.062], [7.643, 0.612, 22.472], [4.143, 0.612, 22.47], [2.394, 4.45, 22.96], [5.894, 8.265, 24.489], [9.394, 5.823, 24.43], [5.88, 9.811, 20.892], [3.655, 1.851, 19.11], [9.673, 7.714, 16.24], [8.304, 7.628, 17.797], [0.751, 9.165, 16.162], [5.014, 2.144, 17.648], [5.923, 0.715, 18.876], [7.647, 3.338, 22.665], [4.144, 5.863, 22.475], [0.647, 5.854, 22.477], [1.266, 3.648, 18.504], [0.645, 3.329, 22.668], [4.143, 7.114, 24.061], [5.891, 0.574, 24.427], [2.393, 9.699, 22.951], [4.078, 9.213, 18.848], [0.644, 8.578, 22.658], [2.397, 5.821, 24.431], [5.895, 4.454, 22.956], [0.523, 0.398, 18.64], [2.793, 4.66, 19.249], [9.202, 3.315, 18.156], [5.893, 9.702, 22.957], [9.398, 4.452, 22.959], [5.805, 5.566, 18.219], [3.865, 6.523, 18.34], [7.974, 5.525, 18.459], [0.312, 6.214, 15.236], [3.76, 2.351, 15.799], [2.392, 3.011, 24.488], [9.818, 10.594, 15.928], [4.144, 3.337, 22.67], [2.409, 3.765, 20.897], [1.494, 6.06, 19.487], [4.179, 0.249, 20.255], [9.43, 9.778, 20.821], [9.393, 0.571, 24.425], [4.145, 8.585, 22.672], [0.643, 0.604, 22.473], [6.306, 7.502, 18.302], [4.181, 4.182, 17.588], [7.643, 5.864, 22.477], [9.729, 7.305, 19.067], [7.661, 10.524, 20.265], [9.394, 3.013, 24.485], [5.892, 5.823, 24.429], [8.912, 5.374, 14.593], [7.644, 1.868, 24.054], [10.282, 5.272, 18.945], [7.643, 8.585, 22.67], [2.392, 0.569, 24.424], [4.143, 1.864, 24.056], [8.265, 4.227, 16.548], [8.261, 1.845, 20.127], [2.02, 0.216, 15.969], [5.922, 4.534, 19.96], [0.407, 1.948, 16.865], [1.864, 8.271, 17.655], [7.781, 0.492, 14.988], [9.243, 4.541, 12.736], [3.735, 4.447, 15.456], [0.783, 2.038, 20.49], [4.346, 8.448, 16.524], [2.298, 0.995, 13.237], [8.711, 2.667, 15.406], [3.731, 0.401, 14.748], [6.654, 3.342, 17.703], [7.112, 8.823, 16.064], [8.667, 8.898, 13.72], [8.213, 0.416, 12.272], [7.052, 7.155, 14.46], [2.355, 10.206, 20.81], [5.665, 0.641, 16.355], [0.689, 8.963, 19.823], [7.876, 9.479, 18.496]]}, "run_times": ["melt and quench of 2 cells with the learned potential PET-MAD, 64 runs (164 atoms): 2,328 to 7,603 s each on 4 vCPUs (AMD EPYC, Intel Xeon).", "r²SCAN relaxation, 128 runs (164 atoms): 131 to 1,027 s each on 16 vCPUs (AMD EPYC, Intel Xeon).", "HSE06 single point, 4 runs (164 atoms): 417 to 1,067 s each on 16 vCPUs (AMD EPYC, Intel Xeon)."]}